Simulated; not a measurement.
{"formula": "Rb2K3TeO6", "space_group": "C2/m", "property": "electric field gradients and quadrupole couplings", "method": {"name": "r²SCAN", "program": "dft", "known_error": "In our tests on 74 crystals, none a known magnet or with a U, 83 quadrupole couplings lay typically 10% from the measured ones, but small ones can be far off, and in four salts with nearly degenerate d orbitals Fe's Mössbauer splittings were mostly 1.6 to 3 times too large."}, "notes": ["The gradients are for atoms at rest. Vzz is the tensor's principal value of largest size. A coupling is the size of eQVzz/h, for the isotope's tabulated quadrupole moment Q (Stone, IAEA, INDC(NDS)-0833, 2021). A site's number counts its element's sites in the structure's order.", "Spin–orbit coupling is left out, which can move the gradients at and beside Te. In our tests it moved some heavy elements' by next to nothing, and Bi's in Bi₂Se₃ by over half.", "The gradients are those of the magnetic state, whose order, uneven filling of the orbitals or slight distortion can give a site a gradient or an asymmetry that the structure's symmetry forbids. Where it makes a site's atoms differ, the largest is given. An NQR line leaves out the hyperfine field of that order, which would split it.", "The remaining notes are on the crystal's structure and ground state.", "Without a U, r²SCAN can turn an insulating oxide or halide with moments into a metal.", "r²SCAN can give a metal moments that are too large, or that the real one lacks, and can choose the wrong order."], "caution": "Some of these results are doubtful; see the notes after them.", "values": {"sites": {"Rb": {"Vzz_1e21_V_per_m2": 12.5, "asymmetry": 0.11, "isotope": "87Rb", "quadrupole_coupling_size_MHz": 40.3, "highest_NQR_line_MHz": 20.2}, "K1": {"Vzz_1e21_V_per_m2": -8.45, "asymmetry": 0.5, "Vzz_axis": "at 32° to its shortest bond (to O)", "isotope": "39K", "quadrupole_coupling_size_MHz": 12.3, "highest_NQR_line_MHz": 6.41}, "K2": {"Vzz_1e21_V_per_m2": -4.35, "asymmetry": 0.5, "Vzz_axis": "at 59° to its shortest bond (to O)", "isotope": "39K", "quadrupole_coupling_size_MHz": 6.34, "highest_NQR_line_MHz": 3.3}, "Te": {"Vzz_1e21_V_per_m2": -1.69, "asymmetry": 0.36}, "O1": {"Vzz_1e21_V_per_m2": 9.47, "asymmetry": 0.67, "isotope": "17O", "quadrupole_coupling_size_MHz": 5.86, "highest_NQR_line_MHz": 1.64}, "O2": {"Vzz_1e21_V_per_m2": 9.58, "asymmetry": 0.17, "isotope": "17O", "quadrupole_coupling_size_MHz": 5.93, "highest_NQR_line_MHz": 1.77}}}, "structure": {"cell": {"a": 6.746, "b": 11.491, "c": 6.295, "beta": 112.39}, "sites": [["Rb", "4g", 0, 0.1665, 0], ["K", "2c", 0, 0, 0.5], ["K", "4h", 0, 0.3374, 0.5], ["Te", "2b", 0, 0.5, 0], ["O", "4i", 0.3282, 0, 0.187], ["O", "8j", 0.1842, 0.3803, 0.1994]], "relaxed_in": "r²SCAN", "starting_structure": "a calculated one from the Alexandria database"}, "ground_state": {"method": "r²SCAN", "program": "dft", "energy_above_hull_meV_per_atom": 81, "magnetic_order": "ferromagnetic", "kind_of_order_is_decided_in_this_method": false}, "notes_on_the_results": {"notes": ["At Rb, Te, O1 and O2, a coarser mesh of k-points may change the gradient by up to a quarter, or by 0.04 × 10²¹ V/m² where it is small.", "The remaining notes are on the crystal's structure and ground state.", "The magnetic order is undecided, since the lowest states are too close to rank with confidence.", "The ground state's Fermi level lies about 0.1 eV below a gap of about 2.5 eV, with 1 hole between them for every 12 atoms."]}, "run_times": {"this_property": ["r²SCAN single point with electric field gradients, 2 runs (12 atoms, spin-polarised): 75 s (432 k-points) and 2.5 min (900 k-points) on 16 vCPUs (Intel Xeon)."]}}